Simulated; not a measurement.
{"formula": "TlVO3", "space_group": "Pbcm", "property": "spin–orbit splittings at the band edges", "method": {"name": "r²SCAN with spin–orbit coupling", "program": "dft", "known_error": "In our tests on 11 semiconductors with no atom heavier than tellurium, r²SCAN's split-off energies were typically 5% under the measured ones (in Carrier and Wei, arXiv:cond-mat/0403409), while its gaps are usually too narrow, and its spin splittings have had only one test against measurement (Sakano et al., arXiv:1205.3005)."}, "notes": ["The bands, and so the gap, were made self-consistent with spin–orbit coupling, with no atom moved.", "The crystal has an inversion, which with time reversal keeps every level twofold, so no band's spins are split.", "Coordinates of k are in the reciprocal axes of the conventional cell.", "The remaining notes are on the crystal's structure and ground state.", "In our tests on thirteen oxides of pentavalent V, the gap in r²SCAN was from 13% narrower than the measured one to 30% wider, and more often wider."], "structure": {"cell": {"a": 5.226, "b": 11.092, "c": 5.749}, "sites": [["Tl", "4d", 0.0662, 0.0968, 0.25], ["V", "4d", 0.4658, 0.8342, 0.25], ["O", "4c", 0.4255, 0.25, 0], ["O", "4d", 0.1507, 0.8445, 0.25], ["O", "4d", 0.4116, 0.4697, 0.25]], "relaxed_in": "r²SCAN", "starting_structure": "a calculated one from the Materials Project"}, "values": {"r²SCAN_gap_without_the_coupling_eV": 3.11, "r²SCAN_gap_with_the_coupling_eV": 3.07, "valence_top_at": "near k = (0, 0.17, 0)", "conduction_bottom_at": "zone-boundary point k = (0.5, 0, 0)", "valence_spin_splitting_meV": 0, "valence_spin_splitting_coefficient_α_eV_Å": 0, "conduction_spin_splitting_meV": 0, "conduction_spin_splitting_coefficient_α_eV_Å": 0}, "ground_state": {"method": "r²SCAN", "program": "dft", "energy_above_hull_meV_per_atom": 2, "magnetic_order": "none"}, "notes_on_the_results": {"notes": ["Without the coupling, neither edge is a threefold level that lies clear of the other bands, so no split-off energy is given."]}, "run_times": {"this_property": ["r²SCAN+SOC single point with band energies (20 atoms, 24 k-points, with a search for the band edges over many further k-points): 19 s on 16 vCPUs (AMD EPYC)."]}}